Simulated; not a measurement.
{"material": "amorphous LaAlO₃", "defect": "W in place of Al", "method": "These results are calculated by density functional theory, in the hybrid HSE06 unless a key names another functional. The film is modelled by 6 periodic cells, with no surface, which were chosen from 8 for a low energy and a wide gap. First the learned potential PET-MAD-S 1.6 quenched them from the melt at about 60 K/ps, with springs to keep hot anions from pairing. r²SCAN then aged each by keeping whichever of over 100 local disturbances lowered it, and r²SCAN+rVV10 relaxed it to zero stress. Plain r²SCAN then relaxed its atoms once more. Each site is a random Al atom of a cell. The film only relaxes about the defect, and isn't melted or annealed with it, so an impurity that was there during growth may be bonded otherwise. Our plane-wave PAW DFT code relaxed each charge at fixed volume and spin, first in r²SCAN (500 eV) from distorted starts and from the neighbouring charges' structures, and then in HSE06 (450 eV) from the best of those, at the k-point (¼, ¼, ¼), with Γ too for the band edges. Spin–orbit coupling and zero-point motion are left out. Charged cells have Kumagai and Oba's correction, and vertical levels that of Gake et al., both in our own code, with the film's dielectric constants from perturbation theory in r²SCAN, at Γ in one to three of its cells.", "known_error": "In our tests, mostly on vacancies, H and main-group guests in oxides and nitrides, a site's thermodynamic level in HSE06 moved by 0.05 eV in VASP at the same structures (root mean square), by 0.2 in a cell four times as large, and by 0.2 with 60% more starts, which moved a mean of six sites by 0.1. Most hardly moved, and a few by 1 eV or more. Those starts moved HSE06's vertical levels by 0.4 eV, and formation energies in both HSE06 and r²SCAN by 0.2, apart from two sites in Si₃N₄. Where we compared them, HSE06's gaps of such cells lay from about 1.5 eV under measured ones (SiO₂ and AlN) to about 1 over (Nb₂O₅), so whether a level near an edge is in a real film's gap isn't settled.", "check_against_measurements": "In HSE06, eleven vertical levels in amorphous oxides were 0.9 eV from measured absorption, photoemission and detrapping energies (root mean square), which misses our bar of 0.6, though an absorption also has the attraction that these leave out. The error in a change was 1.2 eV, against 2.1 for predicting none. HSE06's thermodynamic levels in two silicate glasses failed against redox potentials in melts: under 80% of pairs were in order, and changes were worse than predicting none. A melt compensates each charge and these cells don't, and the errors follow the defect's charge, by about 1 eV for each unit.", "definitions": "A level is the Fermi level at which two relaxed charges are equal in energy, whatever barrier lies between them. A vertical level keeps the atoms of its first charge, and has no attraction between electron and hole. Each method's edges are its own highest filled and lowest empty levels of the same cell with nothing added. They can be tail states, and they and the film's own traps can lie on the miscoordinated atoms that a fast quench leaves. U is the level at which a charge gains an electron less that at which it loses one. It is given only at sites where every carrier is on or beside the defect, and the spin on the W changes in both steps with no bond between anions made or broken, so its mean needn't be the difference of the mean levels. A carrier counts as spread if under about half of it lies in a sphere of 15 atoms' volume. So small a cell can't hold a shallow, hydrogen-like state. A state with no unpaired electron is spin-restricted. Each method has its own state of each charge, which is the lowest that it found, except that one with a spread carrier has to be 0.7 eV lower to count, and one with a carrier trapped elsewhere 0.5 eV. Charges that weren't tried can be lower, as the film itself can trap further carriers. A bond is any contact within 0.45 Å of the covalent radii's sum that no third atom bridges at over 80°. Formation energies have the Fermi level at the method's own valence edge, and exchange atoms with bcc W and fcc Al. They leave out what the glass itself gained, where undoing the defect shows a gain. If the W held all the change, its formal valence would be the charge plus 3. An atom's spin or share is that in its Voronoi cell.", "charges_tried": ["+3", "+2", "+1", "0", "−1"], "site": "1 of 6", "place_angstrom": [1.08, 6.88, 10.67], "bonds_of_the_Al_that_was_there_in_r2scan": "O at 1.74, O at 1.75, O at 1.77, O at 1.78 Å", "the_host_cells_atoms_by_number_of_bonds_in_r2scan": {"Al": {"4": 18, "5": 3}, "La": {"6": 6, "7": 9, "8": 5, "9": 1}, "O": {"3": 19, "4": 42, "5": 2}}, "structure_before_relaxing_made_from_the_r2scan_host": {"lattice_angstrom": [[11.308, -0.097, 0.206], [-0.097, 11.416, 0.007], [0.204, 0.007, 11.607]], "positions_angstrom": {"Al1": [1.47, 2.74, 6.25], "Al2": [2.61, 8.55, 4.9], "Al3": [5.11, 5.37, 9.05], "Al4": [10.72, 0.56, 5.37], "Al5": [3.9, 3.0, 1.41], "Al6": [9.84, 9.94, 7.42], "Al7": [2.59, 4.5, 3.79], "Al8": [10.85, 7.65, 5.43], "Al9": [9.4, 4.23, 0.49], "Al10": [3.88, 0.74, 11.05], "Al11": [4.68, 2.21, 4.29], "Al12": [1.26, 10.45, 0.66], "Al13": [3.54, 9.13, 10.35], "Al14": [7.06, 7.38, 7.76], "Al15": [10.46, 9.15, 10.4], "Al16": [0.74, 9.8, 3.15], "Al17": [0.61, 4.41, 1.35], "Al18": [4.67, 7.02, 3.39], "Al19": [3.34, 0.16, 5.91], "Al20": [7.64, 9.97, 2.11], "La21": [6.93, 4.98, 2.39], "La22": [7.05, 3.17, 10.75], "La23": [7.0, 4.27, 6.32], "La24": [4.63, 10.68, 2.52], "La25": [1.61, 1.46, 2.86], "La26": [2.09, 5.69, 7.29], "La27": [3.55, 5.96, 0.56], "La28": [10.14, 7.19, 1.77], "La29": [7.06, 10.79, 10.01], "La30": [7.03, 7.64, 11.42], "La31": [4.37, 8.85, 7.37], "La32": [9.77, 5.81, 8.59], "La33": [1.37, 3.31, 9.9], "La34": [1.24, 11.2, 8.58], "La35": [10.24, 0.76, 11.65], "La36": [6.98, 11.3, 6.13], "La37": [7.73, 7.98, 4.71], "La38": [4.73, 2.14, 8.08], "La39": [10.33, 4.53, 4.85], "La40": [9.42, 1.89, 8.11], "La41": [8.16, 1.67, 3.16], "O42": [8.83, -0.09, 1.9], "O43": [5.46, 1.11, 10.31], "O44": [1.05, 4.07, 3.05], "O45": [3.28, 5.95, 3.18], "O46": [8.37, 1.33, 10.23], "O47": [6.22, 4.05, 8.69], "O48": [2.42, 3.74, 0.78], "O49": [3.03, 7.37, 6.08], "O50": [0.83, 0.72, 0.96], "O51": [9.27, 3.98, 6.99], "O52": [4.03, 8.61, 3.82], "O53": [9.3, 4.18, 10.26], "O54": [8.14, 8.28, 2.21], "O55": [8.94, 9.78, 10.97], "O56": [5.25, 9.03, 9.96], "O57": [11.01, 3.25, 0.4], "O58": [10.76, 9.21, 8.68], "O59": [0.01, 11.2, 3.86], "O60": [0.2, 9.25, 1.59], "O61": [5.29, 3.91, 0.98], "O62": [2.28, 4.11, 5.46], "O63": [8.03, 6.43, 6.65], "O64": [5.95, 1.5, 3.35], "O65": [5.06, 2.96, 5.77], "O66": [0.86, 5.82, 9.3], "O67": [6.89, 10.2, 3.76], "O68": [5.47, 5.98, 10.64], "O69": [3.55, 4.52, 8.88], "O70": [0.3, 2.2, 5.05], "O71": [9.04, 0.99, 5.26], "O72": [10.21, 4.85, 2.09], "O73": [9.87, 6.86, 4.19], "O74": [2.8, 9.53, 8.83], "O75": [7.05, 1.78, 7.45], "O76": [2.47, 1.4, 6.81], "O77": [3.68, 3.2, 3.19], "O78": [5.31, 6.98, 1.72], "O79": [2.21, 10.49, 2.44], "O80": [11.23, 1.38, 9.61], "O81": [0.78, 3.56, 7.61], "O82": [0.45, 10.33, 10.75], "O83": [5.43, 6.63, 7.86], "O84": [3.59, 0.8, 4.32], "O85": [8.13, 3.95, 4.2], "O86": [8.21, 5.77, 0.66], "O87": [6.28, 10.05, 0.96], "O88": [6.06, 6.34, 4.24], "O89": [0.99, 5.96, 0.57], "O90": [4.71, 11.34, 6.86], "O91": [3.79, 1.29, 1.13], "O92": [8.23, 3.04, 1.16], "O93": [2.86, 1.42, 9.79], "O94": [11.26, 6.31, 6.47], "O95": [3.17, 10.48, 11.45], "O96": [10.81, 7.54, 10.97], "O97": [0.94, 8.45, 4.29], "O98": [9.76, 8.92, 5.99], "O99": [7.98, 7.35, 9.24], "O100": [2.65, 7.69, 10.85], "O101": [6.69, 8.86, 6.8], "O102": [10.95, -0.05, 6.99], "O103": [2.56, 10.01, 5.87], "O104": [8.41, 10.8, 7.94], "W105": [1.08, 6.88, 10.67]}}, "gap_in_hse06_ev": 5.22, "gap_in_r2scan_ev": 4.06, "levels": [{"charges": "+3/+2", "above_valence_edge_in_hse06_ev": 2.61, "below_conduction_edge_in_hse06_ev": 2.61, "above_valence_edge_in_r2scan_ev": 1.92}, {"charges": "+2/+1", "above_valence_edge_in_hse06_ev": 3.62, "below_conduction_edge_in_hse06_ev": 1.6, "above_valence_edge_in_r2scan_ev": 2.87}, {"charges": "+1/0", "above_valence_edge_in_hse06_ev": 3.87, "below_conduction_edge_in_hse06_ev": 1.35, "above_valence_edge_in_r2scan_ev": 3.1}, {"charges": "0/−1", "above_valence_edge_in_hse06_ev": 4.4, "below_conduction_edge_in_hse06_ev": 0.82, "above_valence_edge_in_r2scan_ev": 3.46}], "vertical_levels": [{"from_charge": "+3", "to_charge": "+2", "above_valence_edge_in_hse06_ev": 3.91, "below_conduction_edge_in_hse06_ev": 1.31}, {"from_charge": "+2", "to_charge": "+3", "above_valence_edge_in_hse06_ev": 1.35, "below_conduction_edge_in_hse06_ev": 3.87}, {"from_charge": "+2", "to_charge": "+1", "above_valence_edge_in_hse06_ev": 4.88, "below_conduction_edge_in_hse06_ev": 0.34}, {"from_charge": "+1", "to_charge": "+2", "above_valence_edge_in_hse06_ev": 2.35, "below_conduction_edge_in_hse06_ev": 2.87}, {"from_charge": "0", "to_charge": "+1", "above_valence_edge_in_hse06_ev": 2.6, "below_conduction_edge_in_hse06_ev": 2.61}, {"from_charge": "−1", "to_charge": "0", "above_valence_edge_in_hse06_ev": 3.01, "below_conduction_edge_in_hse06_ev": 2.2}], "u_by_charge_in_hse06_ev": {"+2": 1.01, "+1": 0.25, "0": 0.53}, "states_in_hse06": [{"charge": "+3", "unpaired_electrons": 0, "lowest_of_the_charges_tried_at_fermi_levels": "below 2.61 eV", "formation_energy_in_r2scan_ev": -1.73, "correction_included_in_hse06_ev": 1.53, "bonds_of_the_added_W": "O at 1.75, O at 1.86, O at 1.87, O at 1.88, O at 1.94 Å", "unpaired_electrons_tried_in_either_method": [0], "starts": {"HSE06": 1, "r²SCAN": 9}, "largest_force_ev_per_angstrom": 0.019, "relaxed_positions_of_atoms_that_moved_over_0.15_angstrom": {"Al12": [1.49, 10.29, 0.71], "Al13": [3.87, 9.26, 10.38], "Al14": [7.16, 7.52, 7.87], "Al15": [9.6, 8.7, 9.89], "Al20": [7.6, 10.0, 2.25], "La23": [6.91, 4.46, 6.22], "La25": [1.57, 1.41, 2.72], "La29": [7.0, 11.01, 9.79], "La30": [6.97, 7.8, 11.61], "La32": [9.76, 5.6, 8.36], "La33": [1.42, 3.04, 9.93], "La34": [1.29, 11.02, 8.54], "La35": [10.15, 0.48, 11.64], "O43": [5.48, 1.24, 10.42], "O50": [0.85, 0.48, 0.71], "O56": [5.56, 9.07, 10.02], "O63": [8.07, 6.45, 6.83], "O65": [5.19, 2.87, 5.78], "O66": [1.12, 6.82, 9.13], "O68": [5.65, 5.97, 10.66], "O69": [3.5, 4.74, 8.99], "O72": [10.34, 4.94, 1.99], "O74": [3.14, 9.69, 8.87], "O75": [6.97, 1.42, 7.88], "O80": [11.29, 1.15, 9.61], "O82": [1.13, 9.46, 10.72], "O83": [5.55, 6.74, 7.97], "O84": [3.43, 0.85, 4.31], "O87": [6.24, 10.0, 1.13], "O89": [0.99, 6.24, 0.36], "O91": [3.66, 1.36, 1.18], "O95": [3.45, 10.48, 11.59], "O96": [10.53, 7.57, 10.95], "O99": [8.28, 7.67, 9.25], "O100": [3.02, 7.8, 10.95], "W105": [1.11, 7.59, 10.69]}}, {"charge": "+2", "unpaired_electrons": 1, "carriers": "on or beside the defect", "lowest_of_the_charges_tried_at_fermi_levels": "above 2.61 eV and below 3.62 eV", "formation_energy_in_r2scan_ev": 0.19, "correction_included_in_hse06_ev": 0.78, "bonds_of_the_added_W": "O at 1.79, O at 1.90, O at 1.96, O at 1.97, O at 2.00 Å", "atoms_with_most_spin": [{"atom": "W105", "spin": 0.72}], "unpaired_electrons_tried_in_either_method": [1], "starts": {"HSE06": 2, "r²SCAN": 12}, "largest_force_ev_per_angstrom": 0.007, "relaxed_positions_of_atoms_that_moved_over_0.15_angstrom": {"Al12": [1.44, 10.26, 0.69], "Al13": [3.83, 9.23, 10.37], "Al14": [7.15, 7.53, 7.84], "Al15": [9.59, 8.71, 9.89], "La23": [6.93, 4.46, 6.24], "La25": [1.56, 1.42, 2.67], "La29": [6.99, 11.0, 9.77], "La30": [6.95, 7.78, 11.58], "La32": [9.79, 5.63, 8.41], "La33": [1.41, 3.07, 9.93], "La34": [1.27, 11.02, 8.58], "La35": [10.12, 0.51, 11.64], "O43": [5.47, 1.24, 10.4], "O50": [0.84, 0.47, 0.7], "O55": [8.83, 9.91, 10.87], "O56": [5.53, 9.07, 10.0], "O63": [8.08, 6.47, 6.81], "O64": [5.88, 1.36, 3.41], "O65": [5.18, 2.87, 5.77], "O66": [0.93, 6.51, 9.19], "O68": [5.64, 5.94, 10.65], "O69": [3.53, 4.69, 8.95], "O74": [3.12, 9.68, 8.86], "O75": [6.96, 1.43, 7.85], "O80": [11.27, 1.17, 9.62], "O82": [1.1, 9.43, 10.73], "O83": [5.56, 6.73, 7.96], "O84": [3.41, 0.85, 4.31], "O87": [6.22, 9.99, 1.11], "O89": [1.04, 6.17, 0.45], "O95": [3.42, 10.47, 11.57], "O96": [10.42, 7.54, 10.93], "O99": [8.25, 7.71, 9.23], "O100": [3.05, 7.74, 10.92], "W105": [1.07, 7.53, 10.65]}}, {"charge": "+1", "unpaired_electrons": 2, "carriers": "on or beside the defect", "lowest_of_the_charges_tried_at_fermi_levels": "above 3.62 eV and below 3.87 eV", "formation_energy_in_r2scan_ev": 3.06, "correction_included_in_hse06_ev": 0.28, "bonds_of_the_added_W": "O at 1.88, O at 1.97, O at 2.00, O at 2.05, O at 2.07 Å", "atoms_with_most_spin": [{"atom": "W105", "spin": 1.43}, {"atom": "O96", "spin": 0.11, "from_the_added_atom_angstrom": 2.1, "bonds": "Al at 1.74, W at 2.07, La at 2.46, La at 2.96 Å"}], "other_minima": [{"uncorrected_energy_over_this_in_hse06_ev": 0.11, "unpaired_electrons": 0}, {"uncorrected_energy_over_this_in_hse06_ev": 0.19, "unpaired_electrons": 2}], "unpaired_electrons_tried_in_either_method": [0, 2], "starts": {"HSE06": 5, "r²SCAN": 21}, "largest_force_ev_per_angstrom": 0.019, "relaxed_positions_of_atoms_that_moved_over_0.15_angstrom": {"Al6": [9.91, 9.96, 7.28], "Al12": [1.43, 10.25, 0.67], "Al13": [3.84, 9.23, 10.39], "Al14": [7.16, 7.51, 7.78], "Al15": [9.6, 8.63, 9.87], "La23": [6.96, 4.44, 6.25], "La25": [1.57, 1.44, 2.66], "La29": [6.99, 10.99, 9.76], "La30": [6.95, 7.76, 11.56], "La32": [9.81, 5.65, 8.48], "La33": [1.4, 3.06, 9.95], "La34": [1.27, 10.98, 8.6], "La35": [10.16, 0.32, 11.61], "O43": [5.47, 1.24, 10.41], "O50": [0.86, 0.5, 0.69], "O55": [8.8, 9.81, 10.86], "O56": [5.53, 9.08, 9.98], "O64": [5.89, 1.36, 3.4], "O65": [5.2, 2.85, 5.78], "O66": [0.81, 6.43, 9.11], "O68": [5.64, 5.93, 10.64], "O74": [3.13, 9.67, 8.86], "O75": [6.96, 1.42, 7.87], "O80": [11.28, 1.15, 9.63], "O82": [1.07, 9.46, 10.73], "O83": [5.57, 6.71, 7.93], "O84": [3.43, 0.84, 4.31], "O87": [6.21, 9.99, 1.1], "O89": [1.07, 6.15, 0.51], "O94": [11.26, 6.2, 6.35], "O95": [3.44, 10.49, 11.58], "O96": [10.35, 7.37, 10.82], "O99": [8.23, 7.68, 9.17], "O100": [3.1, 7.77, 10.99], "W105": [1.1, 7.47, 10.65]}}, {"charge": "0", "unpaired_electrons": 1, "carriers": "on or beside the defect", "lowest_of_the_charges_tried_at_fermi_levels": "above 3.87 eV and below 4.40 eV", "formation_energy_in_r2scan_ev": 6.16, "bonds_of_the_added_W": "O at 1.80, O at 1.95, O at 1.96, O at 2.03 Å", "atoms_with_most_spin": [{"atom": "W105", "spin": 0.68}], "other_minima": [{"uncorrected_energy_over_this_in_hse06_ev": 0.07, "unpaired_electrons": 1}, {"uncorrected_energy_over_this_in_hse06_ev": 0.11, "unpaired_electrons": 3}, {"uncorrected_energy_over_this_in_hse06_ev": 0.37, "unpaired_electrons": 3, "carriers": "some trapped elsewhere in the film"}, {"uncorrected_energy_over_this_in_hse06_ev": 0.37, "unpaired_electrons": 1, "carriers": "some trapped elsewhere in the film"}], "unpaired_electrons_tried_in_either_method": [1, 3], "starts": {"HSE06": 5, "r²SCAN": 26}, "largest_force_ev_per_angstrom": 0.028, "relaxed_positions_of_atoms_that_moved_over_0.15_angstrom": {"La26": [2.22, 5.66, 7.12], "La35": [10.25, 1.01, 11.69], "O55": [8.79, 9.53, 11.02], "O57": [11.09, 3.39, 0.34], "O66": [0.85, 6.51, 8.81], "O68": [5.56, 5.84, 10.63], "O82": [0.31, 10.37, 10.82], "O89": [1.11, 6.25, 0.84], "O92": [8.37, 2.99, 1.13], "O94": [11.31, 6.21, 6.32], "O96": [10.63, 7.39, 11.04], "O100": [2.98, 7.61, 10.82], "W105": [1.17, 6.92, 10.54]}}, {"charge": "−1", "unpaired_electrons": 0, "carriers": "on or beside the defect", "lowest_of_the_charges_tried_at_fermi_levels": "above 4.40 eV", "formation_energy_in_r2scan_ev": 9.61, "correction_included_in_hse06_ev": -0.06, "bonds_of_the_added_W": "O at 1.82, O at 1.88, O at 1.96, O at 2.22, Al at 2.75 Å", "shortest_new_or_shortened_unbridged_contacts_between_the_films_cations": ["Al15–La28 at 3.36 Å"], "other_minima": [{"uncorrected_energy_over_this_in_hse06_ev": 0.17, "unpaired_electrons": 0}, {"uncorrected_energy_over_this_in_hse06_ev": 0.18, "unpaired_electrons": 2, "carriers": "some trapped elsewhere in the film"}, {"uncorrected_energy_over_this_in_hse06_ev": 0.31, "unpaired_electrons": 0}, {"uncorrected_energy_over_this_in_hse06_ev": 0.34, "unpaired_electrons": 4, "carriers": "some trapped elsewhere in the film"}], "unpaired_electrons_tried_in_either_method": [0, 2, 4], "starts": {"HSE06": 7, "r²SCAN": 23}, "largest_force_ev_per_angstrom": 0.027, "relaxed_positions_of_atoms_that_moved_over_0.15_angstrom": {"Al13": [3.75, 9.36, 10.46], "Al15": [10.76, 8.93, 10.38], "Al17": [0.61, 4.59, 1.36], "La21": [7.04, 5.1, 2.3], "La23": [6.86, 4.46, 6.22], "La31": [4.21, 8.74, 7.45], "La32": [9.6, 5.67, 8.47], "La35": [10.29, 0.38, 11.66], "O46": [8.44, 1.23, 10.41], "O48": [2.45, 3.9, 0.81], "O49": [3.05, 7.29, 5.93], "O51": [9.06, 3.93, 7.0], "O53": [9.21, 4.04, 10.17], "O55": [9.2, 9.6, 10.97], "O56": [5.41, 8.99, 10.04], "O57": [11.06, 3.47, 0.35], "O58": [10.91, 9.25, 8.65], "O60": [0.11, 9.38, 1.62], "O64": [5.88, 1.4, 3.27], "O65": [5.24, 2.79, 5.76], "O66": [2.49, 7.5, 8.78], "O69": [3.51, 4.43, 8.75], "O74": [3.24, 10.14, 8.99], "O75": [6.98, 1.35, 7.93], "O82": [0.67, 10.25, 10.75], "O86": [8.37, 5.85, 0.5], "O89": [0.92, 6.23, 0.69], "O91": [3.74, 1.44, 1.19], "O95": [3.36, 10.62, 11.65], "O96": [11.9, 5.66, 9.59], "O100": [2.79, 8.11, 11.27], "O104": [8.45, 10.65, 7.98], "W105": [1.42, 7.12, 10.28]}}]}